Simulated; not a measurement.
{"compound": "Ag3(C5ClF6N2)3", "formula": "C15Ag3Cl3F18N6", "g_per_mol": 1036.1, "ligands_with_charges_guessed_from_their_bond_lengths": {"C5ClF6N2": "FC(F)(F)c1n[n-]c(C(F)(F)F)c1Cl, bound by 2 N to 2 metal atoms"}, "crystal": "The start is a measured structure (at 100 K, Champika V. Hettiarachchi et al., 2013, doi:10.1021/ic402080y; COD 4336872). Some of its sites were disordered, and only one of each was kept. As it's used here, it's in Pbca and is made of molecules, with 8 C15Ag3Cl3F18N6 in a primitive cell.", "method": "Plane-wave PAW DFT in VASP 6.6.1, at 520 eV, without spin–orbit coupling. rev-vdW-DF2 relaxed the crystal, with its cell and in its starting symmetry unless a mode at Γ proved clearly unstable, and the free molecule. r²SCAN-D4, r²SCAN+rVV10 and, in all but the dearest crystals, PBE0-D4 are single points on those structures. The compound is taken to stay this crystal and to evaporate whole: melting, other crystal forms, the loss of a ligand and decomposition weren't calculated, so a value doesn't show that it can be sublimed. Each molecule is in a cube that keeps it over 9 Å from its images, with a dipole correction. The crystal's k-mesh is 2×1×1 for its energies, in a primitive cell of 13.8×15.3×23.9 Å, and repeats over at least 10.5 Å for its relaxation. This crystal has no PBE0-D4, as it would probably have taken over 10 hours on the one machine of 32 CPUs that a run has. No other size of molecule was tried in the vapour. Its vibrations weren't calculated, so it has no vapour pressure, and the crystal's stability is untested.", "known_errors": ["In a check against measurements, rev-vdW-DF2 met our marks for enthalpies and temperatures, but missed our mark for changes between like compounds. They're mostly halides, carbonyls, cyclopentadienyls and β-diketonates, with no amide or alkoxide. Some vibrations, single points and gases' shapes were redone after its first scores.", "On 69 measured crystals the enthalpy's mean error was 13% in rev-vdW-DF2, 13% in r²SCAN-D4, 19% in r²SCAN+rVV10 and 11% in PBE0-D4, with biases of +8%, +3%, +17% and +3%. Part of that is the measurements', as two of one compound differ by 13% on average, in the 39 that have several. In rev-vdW-DF2 the change between 92 like pairs was off by 14 kJ/mol (81% of its mean size), with the right sign in 40 of the 53 changes of 10 kJ/mol or more.", "On 29, the kelvins at which a measured pressure is reached were off by 8%, 12%, 8% and 12%, in that order of methods, and the pressures by a mean 1.0, 1.6, 1.0 and 1.7 powers of ten. For the 16 metal-organics, hypothetical packings included, log10 of the calculated pressure over the measured one averaged +1.2, +1.9, +0.1 and +2.4, and 9 M(acac)3's entropies of sublimation were 12 to 20% too high, which r²SCAN+rVV10's high enthalpies offset.", "Hypothetical packings were off by 24% in 25 enthalpies and 15% in 6 temperatures, in rev-vdW-DF2. The worst temperature, ZrBr4's, was off by -44%.", "A second DFT program, our DFT code, repeated 44 early crystals' static energies on the same structures. It differed by a mean 1.5% in r²SCAN+rVV10, but was always lower in rev-vdW-DF2: by 4 to 7% for compounds with carbon, and by up to 18% for halides.", "In small crystals, 680 eV (six tested) or finer grids (five) moved the static energies by 0.6% at most. Another 3 Å on the least vacuum and the mesh's least repeat (eleven) moved them by up to 0.3%, or 2% in SbI3. A larger cell for the vibrations moved six crystals' entropies by up to 1.6%, and their lowest optical modes by up to 7%, but in 39 whose first cell had forces of over 0.04 eV/Å it moved the entropy by up to 6%, and in 17 of those a low mode by 10 to 58%. ", "For a random 30 early molecules of over 35 atoms, a longer search of the gas's shapes, from another seed, gained at most 0.6 kJ/mol (0.3% of the static energy). "], "spin": {"net_unpaired_electrons": "0", "about": "No other spin of the crystal's own molecule was calculated. The monomer's spin was chosen separately."}, "sublimation": [{"change": "Ag3(C5ClF6N2)3, crystal → Ag3(C5ClF6N2)3, gas", "static_energy_kJ_per_mol": {"rev-vdW-DF2": 186.9, "r²SCAN-D4": 199.4, "r²SCAN+rVV10": 236.1, "range": "49.2 kJ/mol, 24% of their mean size"}, "enthalpy_at_298_K_kJ_per_mol_guessed_as_2RT_less": {"rev-vdW-DF2": 182.0, "r²SCAN-D4": 194.4, "r²SCAN+rVV10": 231.1, "range": "49.1 kJ/mol, 24% of their mean size"}}, {"change": "1/3 Ag3(C5ClF6N2)3, crystal → AgC5ClF6N2 (the monomer), gas", "static_energy_kJ_per_mol": {"rev-vdW-DF2": 250.9, "r²SCAN-D4": 265.1, "r²SCAN+rVV10": 280.9, "range": "30.0 kJ/mol, 11% of their mean size"}, "enthalpy_at_298_K_kJ_per_mol_guessed_as_2RT_less": {"rev-vdW-DF2": 246.0, "r²SCAN-D4": 260.1, "r²SCAN+rVV10": 276.0, "range": "30.0 kJ/mol, 12% of their mean size"}}], "parts_of_the_first_static_energy_kJ_per_mol": {"parting_the_rigid_molecules_in_rev-vdW-DF2": 195.5, "their_relaxing_in_the_gas_in_rev-vdW-DF2": -8.6, "the_D4_term_of_r²SCAN-D4": 120.3}, "in_rev-vdW-DF2": {"mean_bonds_Å": {"measured": {"Ag–N": 2.105}, "relaxed_crystal": {"Ag–N": 2.089}, "gas": {"Ag–N": 2.078}}, "crystal": {"density_g_per_cm3": 2.715, "short_contacts_between_molecules_Å": {"F···C": 2.98, "Cl···F": 3.04, "F···N": 2.94, "Ag···F": 3.01}, "space_group": "Pbca", "hall_symbol": "-P 2ac 2ab", "cell_Å_and_degrees": [13.843, 23.892, 15.33, 90.0, 90.0, 90.0], "fractional_sites": "Ag 0.6865 0.5627 0.3640; Ag 0.4695 0.6324 0.3822; Ag 0.6853 0.7049 0.3731; Cl 0.3871 0.3901 0.4121; Cl 0.0931 0.6359 0.3357; Cl 0.3782 0.8742 0.4050; F 0.6361 0.3914 0.4476; F 0.5929 0.3795 0.3113; F 0.7040 0.4416 0.3440; F 0.9225 0.5046 0.4330; F 0.0226 0.5161 0.3234; F 0.8690 0.4983 0.2987; F 0.2597 0.5137 0.4797; F 0.2808 0.5746 0.3735; F 0.2428 0.4872 0.3441; F 0.0173 0.7461 0.4242; F 0.8660 0.7716 0.4055; F 0.9638 0.7641 0.2932; F 0.2800 0.6880 0.4255; F 0.2362 0.7761 0.4386; F 0.2585 0.7399 0.3087; F 0.7002 0.8249 0.3611; F 0.6194 0.8785 0.4520; F 0.5907 0.8832 0.3114; N 0.5575 0.5178 0.3729; N 0.8171 0.6062 0.3609; N 0.4717 0.5447 0.3801; N 0.8175 0.6626 0.3675; N 0.4695 0.7197 0.3859; N 0.5541 0.7477 0.3806; C 0.4432 0.4527 0.3950; C 0.9712 0.6343 0.3502; C 0.4361 0.8116 0.3956; C 0.5416 0.4622 0.3808; C 0.9092 0.5881 0.3512; C 0.4016 0.5060 0.3929; C 0.9101 0.6804 0.3620; C 0.3972 0.7576 0.3949; C 0.5356 0.8031 0.3859; C 0.6188 0.4191 0.3707; C 0.9314 0.5270 0.3515; C 0.2969 0.5204 0.3975; C 0.9387 0.7403 0.3709; C 0.2940 0.7404 0.3928; C 0.6115 0.8472 0.3779"}, "gas": {"Ag3(C5ClF6N2)3": {"search": "The learned potential OrbMol-v2 relaxed 24 shaken starts, with any groups turned, and no other isomer tried. DFT relaxed the shape that it has in the crystal's start, and the potential's lowest. They ended within 0.3 kJ/mol.", "ligand_atoms_at_bonding_distance": "Ag has 2 N (×3)", "dipole_D": 0.13, "structure_Å": "Ag -1.123 -1.338 0.962; Ag -0.420 0.520 -1.891; Ag 1.569 0.768 0.893; Cl -5.292 -2.580 -2.989; Cl 2.142 -2.562 5.719; Cl 3.081 5.197 -2.682; F -5.657 -2.342 0.195; F -4.249 -4.023 0.146; F -3.859 -2.305 1.458; F -1.300 -2.757 5.174; F -0.153 -4.381 4.248; F -1.648 -3.283 3.069; F -1.454 -0.372 -4.513; F -2.995 -1.829 -5.084; F -3.568 0.225 -4.572; F 3.431 0.677 4.706; F 3.935 0.417 2.583; F 4.466 -1.139 4.041; F 0.133 4.313 -4.143; F 1.791 3.136 -4.964; F -0.053 2.130 -4.315; F 4.725 3.530 0.037; F 3.156 3.128 1.521; F 3.266 5.089 0.536; N -2.411 -1.343 -0.669; N 0.279 -1.406 2.496; N -1.981 -0.854 -1.859; N 1.393 -0.637 2.411; N 1.040 1.998 -1.790; N 1.729 2.167 -0.633; C -3.920 -1.925 -2.228; C 1.574 -1.888 4.266; C 2.327 3.823 -2.025; C -3.582 -1.990 -0.871; C 0.373 -2.171 3.607; C -2.876 -1.200 -2.812; C 2.189 -0.918 3.469; C 1.388 2.990 -2.641; C 2.508 3.267 -0.755; C -4.335 -2.663 0.229; C -0.680 -3.145 4.022; C -2.723 -0.797 -4.242; C 3.502 -0.243 3.699; C 0.815 3.138 -4.012; C 3.410 3.751 0.332"}, "AgC5ClF6N2 (the monomer)": {"search": "The learned potential OrbMol-v2 relaxed 16 shaken starts, with its groups turned and its ligands swung about the metal. DFT relaxed the shape that it has in the crystal's start, and the potential's lowest. The second ended lower, by 0.4 kJ/mol. The potential then pulled loose donor atoms onto the metal, and searched again if that helped. DFT relaxed the result, which gained under 0.3 kJ/mol, if anything.", "net_unpaired_electrons": 0, "ligand_atoms_at_bonding_distance": "Ag has 1 N", "dipole_D": 7.89, "structure_Å": "Ag -1.887 1.154 -1.615; Cl 1.737 -2.068 1.705; F 3.727 0.669 1.177; F 2.461 1.048 2.927; F 2.606 2.554 1.332; F -1.541 -2.577 0.815; F -0.277 -2.955 -0.931; F -2.022 -1.627 -1.110; N 0.539 1.310 0.106; N -0.376 0.455 -0.370; C 0.996 -0.767 0.887; C 1.378 0.587 0.870; C -0.137 -0.812 0.077; C 2.533 1.221 1.568; C -0.977 -1.983 -0.277"}}}, "run_times": ["r²SCAN single point on a molecule, to choose its spin, in VASP, 3 runs (15 to 45 atoms): 41 to 90 s each on 16 vCPUs (AMD EPYC).", "rev-vdW-DF2 relaxation of a crystal and its cell in VASP, 2 runs (360 atoms): 8,877 to 11,041 s each on 32 vCPUs (AMD EPYC, Intel Xeon).", "single points on a crystal, up to r²SCAN+rVV10, in VASP (360 atoms): 7,614 s on 32 vCPUs (AMD EPYC).", "rev-vdW-DF2 single point on a molecule in its crystal's shape, in VASP (45 atoms): 325 s on 16 vCPUs (AMD EPYC).", "a search of a molecule's shapes, with the learned potential OrbMol-v2, 3 runs (15 to 45 atoms): 22 to 137 s each on 8 vCPUs (AMD EPYC, Intel Xeon).", "rev-vdW-DF2 relaxation of a molecule in VASP, 5 runs (15 to 45 atoms): 424 to 4,123 s each on 16 vCPUs (AMD EPYC).", "single points on a molecule, up to r²SCAN+rVV10, in VASP, 2 runs (15 to 45 atoms): 199 to 746 s each on 16 vCPUs (AMD EPYC, Intel Xeon).", "single points on a molecule, up to PBE0, in VASP, 2 runs (15 to 45 atoms): 359 to 1,027 s each on 16 vCPUs (AMD EPYC)."]}